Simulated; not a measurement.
{"material": "amorphous Ti₀.₆La₀.₄O₁.₃₁N₀.₃₃ on 4H-SiC", "family": "amorphous insulators on GaN and silicon carbide", "design": {"channel": "4H-SiC", "host": "Ti", "guest": "La", "share": 0.4, "nitrogen": 0.2}, "what": "one periodic stack of amorphous Ti₀.₆La₀.₄O₁.₃₁N₀.₃₃ and 4H-SiC(0001), with two interfaces", "formula": "La14Ti21C120H24N14O54Si120", "method": "Quenched from the melt with the learned potential PET-MAD, and partly relaxed in r²SCAN with the channel's inner planes held. The barriers use this stack's line-up, HSE06 edges for the channel, and dielectric-dependent PBE0 edges for the vibrating glass. The channel is two mirrored halves, whose backs are capped with hydrogen and face each other across a gap.", "check_against_measurements": {"summary": "Barriers for holes were compared with 18 photoemission values from three groups, mostly of simple oxides on GaN. A change of insulator within one group's values was 0.63 eV off, against 1.03 eV for predicting no change, but among the metal oxides alone it was hardly better than predicting no change. Barriers for electrons failed the same check (1.6 eV off, no better than no change), and oxynitrides, the interface's own dipole and the other properties are unchecked.", "properties": {"barrier for holes": {"bar": "missed, with an error in a change of 0.63 eV, where 0.5 was allowed and predicting no change gives 1.03", "least_change_taken_as_resolved": "0.65 eV"}}, "failed": {"barrier for electrons": "an error in a change of 1.63 eV, against a bar of 0.50 and 1.60 for predicting no change"}}, "known_limit": "Against 12 measured cases on GaN and SiC, ten of this method's conduction edges were within about 0.8 eV, as often high as low. MgO's was about 3 eV too low, and that of an oxide of Al and Ti 1.5 eV too high. So a change in the barrier for electrons between insulators was no better than predicting none.", "caveats": ["By our own rule, a cell is partly crystallised if its cations' strongest Bragg peak is over half a perfect crystal's. Glassy ones have 0.15 to 0.4 of it, and some lie between.", "The hybrid's gaps of these glasses can miss those of real films by about 2 eV either way. Silica's is 9.9 eV against a measured 8.9 (Afanas'ev and Stesmans, 2000), and MgO's barriers on GaN are 2.3 eV for holes and 0.1 for electrons, against a measured 1.2 and 2.8 (Supardan and colleagues, 2019)."], "quench_ps": 13.8, "partly_crystallised": false, "strongest_bragg_peak_of_the_cations": 0.26, "barriers_ev": {"electrons": -0.29, "holes": 1.177}, "r2scan_gap_at_one_k_point_ev": 1.375, "largest_force_left_ev_angstrom": 0.106, "structure_from_learned_potential": {"lattice_angstrom": [[9.228, 5.328, 0.0], [-9.228, 5.328, 0.0], [0.0, 0.0, 44.17]], "sites_fractional": [["Si", 0.9979, 0.5029, 0.6203], ["Si", 0.1723, 0.8362, 0.6203], ["Si", 0.9989, 0.9995, 0.6194], ["Si", 0.1681, 0.3292, 0.6201], ["Si", 0.3309, 0.6618, 0.6229], ["Si", 0.3336, 0.1658, 0.6191], ["Si", 0.4983, 0.4968, 0.6208], ["Si", 0.6689, 0.8366, 0.6208], ["Si", 0.5027, 0.0026, 0.621], ["Si", 0.6668, 0.3349, 0.6204], ["Si", 0.8338, 0.6673, 0.6192], ["Si", 0.8355, 0.1705, 0.6204], ["C", 0.1675, 0.6664, 0.607], ["C", 0.3371, 0.0019, 0.6056], ["C", 0.167, 0.1644, 0.6054], ["C", 0.3331, 0.4985, 0.6067], ["C", 0.4986, 0.8319, 0.6079], ["C", 0.5001, 0.3328, 0.6059], ["C", 0.6655, 0.6674, 0.6071], ["C", 0.8332, 0.0019, 0.6058], ["C", 0.6684, 0.1687, 0.6065], ["C", 0.8323, 0.5001, 0.6054], ["C", 0.0021, 0.8336, 0.6064], ["C", 0.0028, 0.3364, 0.6069], ["Si", 0.167, 0.6665, 0.5639], ["Si", 0.3342, 0.0004, 0.5632], ["Si", 0.1668, 0.1663, 0.563], ["Si", 0.3333, 0.5, 0.5638], ["Si", 0.4994, 0.8329, 0.5642], ["Si", 0.5, 0.3332, 0.5633], ["Si", 0.666, 0.6668, 0.5637], ["Si", 0.8329, 0.0003, 0.5633], ["Si", 0.6668, 0.1669, 0.5636], ["Si", 0.8331, 0.4997, 0.5631], ["Si", 0.0006, 0.8334, 0.5635], ["Si", 0.0005, 0.334, 0.5637], ["C", 0.1667, 0.5, 0.5493], ["C", 0.3333, 0.8333, 0.5493], ["C", 0.1667, 1.0, 0.5493], ["C", 0.3333, 0.3333, 0.5493], ["C", 0.5, 0.6667, 0.5493], ["C", 0.5, 0.1667, 0.5493], ["C", 0.6667, 0.5, 0.5493], ["C", 0.8333, 0.8333, 0.5493], ["C", 0.6667, 1.0, 0.5493], ["C", 0.8333, 0.3333, 0.5493], ["C", 0.0, 0.6667, 0.5493], ["C", 0.0, 0.1667, 0.5493], ["Si", 0.1667, 0.5, 0.5064], ["Si", 0.3333, 0.8333, 0.5064], ["Si", 0.1667, 1.0, 0.5064], ["Si", 0.3333, 0.3333, 0.5064], ["Si", 0.5, 0.6667, 0.5064], ["Si", 0.5, 0.1667, 0.5064], ["Si", 0.6667, 0.5, 0.5064], ["Si", 0.8333, 0.8333, 0.5064], ["Si", 0.6667, 1.0, 0.5064], ["Si", 0.8333, 0.3333, 0.5064], ["Si", 0.0, 0.6667, 0.5064], ["Si", 0.0, 0.1667, 0.5064], ["C", 0.1667, 0.6667, 0.4921], ["C", 0.3333, 0.0, 0.4921], ["C", 0.1667, 0.1667, 0.4921], ["C", 0.3333, 0.5, 0.4921], ["C", 0.5, 0.8333, 0.4921], ["C", 0.5, 0.3333, 0.4921], ["C", 0.6667, 0.6667, 0.4921], ["C", 0.8333, 0.0, 0.4921], ["C", 0.6667, 0.1667, 0.4921], ["C", 0.8333, 0.5, 0.4921], ["C", 0.0, 0.8333, 0.4921], ["C", 0.0, 0.3333, 0.4921], ["Si", 0.1667, 0.6667, 0.4494], ["Si", 0.3333, 0.0, 0.4494], ["Si", 0.1667, 0.1667, 0.4494], ["Si", 0.3333, 0.5, 0.4494], ["Si", 0.5, 0.8333, 0.4494], ["Si", 0.5, 0.3333, 0.4494], ["Si", 0.6667, 0.6667, 0.4494], ["Si", 0.8333, 0.0, 0.4494], ["Si", 0.6667, 0.1667, 0.4494], ["Si", 0.8333, 0.5, 0.4494], ["Si", 0.0, 0.8333, 0.4494], ["Si", 0.0, 0.3333, 0.4494], ["C", 1.0, 0.5, 0.4353], ["C", 0.1667, 0.8333, 0.4353], ["C", 0.0, 0.0, 0.4353], ["C", 0.1667, 0.3333, 0.4353], ["C", 0.3333, 0.6667, 0.4353], ["C", 0.3333, 0.1667, 0.4353], ["C", 0.5, 0.5, 0.4353], ["C", 0.6667, 0.8333, 0.4353], ["C", 0.5, 1.0, 0.4353], ["C", 0.6667, 0.3333, 0.4353], ["C", 0.8333, 0.6667, 0.4353], ["C", 0.8333, 0.1667, 0.4353], ["Si", 1.0, 0.5, 0.3924], ["Si", 0.1667, 0.8333, 0.3924], ["Si", 0.0, 0.0, 0.3924], ["Si", 0.1667, 0.3333, 0.3924], ["Si", 0.3333, 0.6667, 0.3924], ["Si", 0.3333, 0.1667, 0.3924], ["Si", 0.5, 0.5, 0.3924], ["Si", 0.6667, 0.8333, 0.3924], ["Si", 0.5, 1.0, 0.3924], ["Si", 0.6667, 0.3333, 0.3924], ["Si", 0.8333, 0.6667, 0.3924], ["Si", 0.8333, 0.1667, 0.3924], ["C", 0.1667, 0.6667, 0.3781], ["C", 0.3333, 0.0, 0.3781], ["C", 0.1667, 0.1667, 0.3781], ["C", 0.3333, 0.5, 0.3781], ["C", 0.5, 0.8333, 0.3781], ["C", 0.5, 0.3333, 0.3781], ["C", 0.6667, 0.6667, 0.3781], ["C", 0.8333, 0.0, 0.3781], ["C", 0.6667, 0.1667, 0.3781], ["C", 0.8333, 0.5, 0.3781], ["C", 0.0, 0.8333, 0.3781], ["C", 0.0, 0.3333, 0.3781], ["H", 0.1667, 0.6667, 0.3539], ["H", 0.3333, 0.0, 0.3539], ["H", 0.1667, 0.1667, 0.3539], ["H", 0.3333, 0.5, 0.3539], ["H", 0.5, 0.8333, 0.3539], ["H", 0.5, 0.3333, 0.3539], ["H", 0.6667, 0.6667, 0.3539], ["H", 0.8333, 0.0, 0.3539], ["H", 0.6667, 0.1667, 0.3539], ["H", 0.8333, 0.5, 0.3539], ["H", 0.0, 0.8333, 0.3539], ["H", 0.0, 0.3333, 0.3539], ["Si", 0.9961, 0.4989, 0.9995], ["Si", 0.1707, 0.8315, 0.0004], ["Si", 0.9984, 0.0059, 1.0], ["Si", 0.1615, 0.3302, 0.9994], ["Si", 0.3326, 0.6647, 0.0003], ["Si", 0.3351, 0.1687, 0.998], ["Si", 0.5042, 0.5018, 0.001], ["Si", 0.6658, 0.8392, 0.9983], ["Si", 0.4976, 0.0006, 0.0003], ["Si", 0.6671, 0.338, 0.0006], ["Si", 0.8348, 0.6739, 0.9993], ["Si", 0.8332, 0.1689, 0.9999], ["C", 0.1653, 0.6638, 0.0143], ["C", 0.3329, 0.0015, 0.0139], ["C", 0.1681, 0.1682, 0.0137], ["C", 0.3324, 0.4977, 0.0132], ["C", 0.4979, 0.8341, 0.014], ["C", 0.4997, 0.3334, 0.0146], ["C", 0.6677, 0.6726, 0.0139], ["C", 0.8318, 0.0023, 0.0145], ["C", 0.6654, 0.1685, 0.0136], ["C", 0.8331, 0.5047, 0.0143], ["C", 0.004, 0.8382, 0.0129], ["C", 0.9989, 0.3342, 0.0144], ["Si", 0.1663, 0.6659, 0.057], ["Si", 0.3333, 0.0005, 0.0569], ["Si", 0.1671, 0.167, 0.0566], ["Si", 0.3329, 0.4992, 0.0567], ["Si", 0.4998, 0.8335, 0.0569], ["Si", 0.4998, 0.333, 0.0571], ["Si", 0.6671, 0.6681, 0.0567], ["Si", 0.833, 0.0003, 0.0569], ["Si", 0.6664, 0.1669, 0.0568], ["Si", 0.8332, 0.501, 0.0569], ["Si", 0.0007, 0.8342, 0.0565], ["Si", 0.9998, 0.3333, 0.0569], ["C", 0.1667, 0.5, 0.0711], ["C", 0.3333, 0.8333, 0.0711], ["C", 0.1667, 1.0, 0.0711], ["C", 0.3333, 0.3333, 0.0711], ["C", 0.5, 0.6667, 0.0711], ["C", 0.5, 0.1667, 0.0711], ["C", 0.6667, 0.5, 0.0711], ["C", 0.8333, 0.8333, 0.0711], ["C", 0.6667, 1.0, 0.0711], ["C", 0.8333, 0.3333, 0.0711], ["C", 0.0, 0.6667, 0.0711], ["C", 0.0, 0.1667, 0.0711], ["Si", 0.1667, 0.5, 0.114], ["Si", 0.3333, 0.8333, 0.114], ["Si", 0.1667, 1.0, 0.114], ["Si", 0.3333, 0.3333, 0.114], ["Si", 0.5, 0.6667, 0.114], ["Si", 0.5, 0.1667, 0.114], ["Si", 0.6667, 0.5, 0.114], ["Si", 0.8333, 0.8333, 0.114], ["Si", 0.6667, 1.0, 0.114], ["Si", 0.8333, 0.3333, 0.114], ["Si", 0.0, 0.6667, 0.114], ["Si", 0.0, 0.1667, 0.114], ["C", 0.1667, 0.6667, 0.1283], ["C", 0.3333, 0.0, 0.1283], ["C", 0.1667, 0.1667, 0.1283], ["C", 0.3333, 0.5, 0.1283], ["C", 0.5, 0.8333, 0.1283], ["C", 0.5, 0.3333, 0.1283], ["C", 0.6667, 0.6667, 0.1283], ["C", 0.8333, 0.0, 0.1283], ["C", 0.6667, 0.1667, 0.1283], ["C", 0.8333, 0.5, 0.1283], ["C", 0.0, 0.8333, 0.1283], ["C", 0.0, 0.3333, 0.1283], ["Si", 0.1667, 0.6667, 0.171], ["Si", 0.3333, 0.0, 0.171], ["Si", 0.1667, 0.1667, 0.171], ["Si", 0.3333, 0.5, 0.171], ["Si", 0.5, 0.8333, 0.171], ["Si", 0.5, 0.3333, 0.171], ["Si", 0.6667, 0.6667, 0.171], ["Si", 0.8333, 0.0, 0.171], ["Si", 0.6667, 0.1667, 0.171], ["Si", 0.8333, 0.5, 0.171], ["Si", 0.0, 0.8333, 0.171], ["Si", 0.0, 0.3333, 0.171], ["C", 1.0, 0.5, 0.1851], ["C", 0.1667, 0.8333, 0.1851], ["C", 0.0, 0.0, 0.1851], ["C", 0.1667, 0.3333, 0.1851], ["C", 0.3333, 0.6667, 0.1851], ["C", 0.3333, 0.1667, 0.1851], ["C", 0.5, 0.5, 0.1851], ["C", 0.6667, 0.8333, 0.1851], ["C", 0.5, 1.0, 0.1851], ["C", 0.6667, 0.3333, 0.1851], ["C", 0.8333, 0.6667, 0.1851], ["C", 0.8333, 0.1667, 0.1851], ["Si", 1.0, 0.5, 0.228], ["Si", 0.1667, 0.8333, 0.228], ["Si", 0.0, 0.0, 0.228], ["Si", 0.1667, 0.3333, 0.228], ["Si", 0.3333, 0.6667, 0.228], ["Si", 0.3333, 0.1667, 0.228], ["Si", 0.5, 0.5, 0.228], ["Si", 0.6667, 0.8333, 0.228], ["Si", 0.5, 1.0, 0.228], ["Si", 0.6667, 0.3333, 0.228], ["Si", 0.8333, 0.6667, 0.228], ["Si", 0.8333, 0.1667, 0.228], ["C", 0.1667, 0.6667, 0.2423], ["C", 0.3333, 0.0, 0.2423], ["C", 0.1667, 0.1667, 0.2423], ["C", 0.3333, 0.5, 0.2423], ["C", 0.5, 0.8333, 0.2423], ["C", 0.5, 0.3333, 0.2423], ["C", 0.6667, 0.6667, 0.2423], ["C", 0.8333, 0.0, 0.2423], ["C", 0.6667, 0.1667, 0.2423], ["C", 0.8333, 0.5, 0.2423], ["C", 0.0, 0.8333, 0.2423], ["C", 0.0, 0.3333, 0.2423], ["H", 0.1667, 0.6667, 0.2665], ["H", 0.3333, 0.0, 0.2665], ["H", 0.1667, 0.1667, 0.2665], ["H", 0.3333, 0.5, 0.2665], ["H", 0.5, 0.8333, 0.2665], ["H", 0.5, 0.3333, 0.2665], ["H", 0.6667, 0.6667, 0.2665], ["H", 0.8333, 0.0, 0.2665], ["H", 0.6667, 0.1667, 0.2665], ["H", 0.8333, 0.5, 0.2665], ["H", 0.0, 0.8333, 0.2665], ["H", 0.0, 0.3333, 0.2665], ["O", 0.6498, 0.4942, 0.7074], ["N", 0.8343, 0.6867, 0.9602], ["Ti", 0.4555, 0.1317, 0.9312], ["O", 0.4549, 0.7637, 0.8034], ["La", 0.8056, 0.0749, 0.7569], ["O", 0.1815, 0.0925, 0.8161], ["N", 0.1812, 0.9928, 0.7058], ["O", 0.8965, 0.3469, 0.7739], ["O", 0.334, 0.847, 0.7094], ["O", 0.3196, 0.958, 0.9107], ["O", 0.5954, 0.5462, 0.9095], ["O", 0.9231, 0.9639, 0.7753], ["O", 0.9916, 0.6945, 0.8201], ["O", 0.3547, 0.4566, 0.8185], ["O", 0.5029, 0.173, 0.7031], ["Ti", 0.5085, 0.3501, 0.6851], ["La", 0.0765, 0.402, 0.6914], ["O", 0.1455, 0.3141, 0.9621], ["O", 0.2149, 0.6805, 0.9049], ["Ti", 0.8249, 0.5247, 0.6824], ["N", 0.6665, 0.343, 0.6601], ["Ti", 0.9877, 0.1711, 0.9318], ["Ti", 0.8417, 0.0258, 0.6793], ["O", 0.4915, 0.9982, 0.9621], ["N", 0.639, 0.0749, 0.7905], ["Ti", 0.3142, 0.7838, 0.9361], ["O", 0.1177, 0.5207, 0.8222], ["O", 0.3267, 0.6454, 0.6599], ["O", 0.3136, 0.3059, 0.7097], ["La", 0.1427, 0.0617, 0.7556], ["Ti", 0.3438, 0.3903, 0.7472], ["Ti", 0.1437, 0.7671, 0.7258], ["Ti", 0.5089, 0.6353, 0.8229], ["La", 0.6636, 0.7748, 0.891], ["La", 0.6625, 0.3021, 0.7965], ["N", 0.833, 0.3536, 0.7107], ["N", 0.5354, 0.0123, 0.8555], ["O", 0.8194, 0.4949, 0.9117], ["O", 0.9788, 0.4848, 0.9629], ["O", 0.1183, 0.138, 0.9086], ["O", 0.9481, 0.6513, 0.7127], ["O", 0.69, 0.0256, 0.7075], ["Ti", 0.5879, 0.9428, 0.8212], ["O", 0.6475, 0.6759, 0.7889], ["O", 0.1637, 0.3311, 0.7648], ["La", 0.5023, 0.763, 0.698], ["O", 0.1853, 0.8199, 0.963], ["N", 0.6583, 0.1791, 0.9158], ["O", 0.7925, 0.3665, 0.8446], ["Ti", 0.3371, 0.2758, 0.8102], ["O", 0.9965, 0.837, 0.8783], ["La", 0.0445, 0.882, 0.9315], ["Ti", 0.4026, 0.8463, 0.8746], ["O", 0.0023, 0.138, 0.7084], ["O", 0.3295, 0.1635, 0.6574], ["O", 0.672, 0.3511, 0.9629], ["Ti", 0.8509, 0.3466, 0.934], ["N", 0.4073, 0.2902, 0.7714], ["O", 0.201, 0.855, 0.6565], ["O", 0.7759, 0.5305, 0.7624], ["O", 0.4581, 0.7121, 0.8602], ["O", 0.2435, 0.8235, 0.8518], ["Ti", 0.1494, 0.125, 0.6827], ["O", 0.682, 0.8524, 0.6585], ["N", 0.1181, 0.5969, 0.7439], ["O", 0.4737, 0.5791, 0.7384], ["O", 0.52, 0.4987, 0.9641], ["O", 0.4218, 0.2379, 0.8999], ["O", 0.6617, 0.8613, 0.962], ["Ti", 0.9102, 0.4896, 0.7441], ["O", 0.9829, 0.5062, 0.6579], ["O", 0.4936, 0.4773, 0.6577], ["N", 0.349, 0.1732, 0.9591], ["La", 0.0179, 0.6078, 0.8661], ["N", 0.975, 0.3152, 0.9087], ["Ti", 0.668, 0.0258, 0.9374], ["La", 0.3347, 0.3712, 0.9283], ["O", 0.8105, 0.0174, 0.9101], ["O", 0.6497, 0.6258, 0.8473], ["La", 0.2362, 0.0425, 0.867], ["La", 0.8814, 0.8263, 0.8187], ["Ti", 0.7006, 0.5253, 0.9423], ["O", 0.7345, 0.7971, 0.7284], ["O", 0.9754, 0.2186, 0.8198], ["La", 0.6285, 0.3975, 0.8732], ["O", 0.4683, 0.2614, 0.8331], ["N", 0.8356, 0.1765, 0.6599], ["O", 0.8333, 0.6578, 0.6562], ["O", 0.7406, 0.9298, 0.8399], ["La", 0.8241, 0.1749, 0.8655], ["Ti", 0.6829, 0.1928, 0.6882], ["Ti", 0.3339, 0.9914, 0.6843], ["O", 0.5075, 0.0148, 0.6584], ["La", 0.2147, 0.7438, 0.7988], ["O", 0.9908, 0.0176, 0.963], ["Ti", 0.672, 0.6369, 0.7486], ["Ti", 0.0591, 0.3696, 0.7973], ["N", 0.9926, 0.006, 0.6581], ["O", 0.4985, 0.8513, 0.9135], ["N", 0.8308, 0.1736, 0.9607], ["O", 0.1673, 0.3108, 0.6571], ["O", 0.3294, 0.6609, 0.963], ["O", 0.1586, 0.8597, 0.7613]]}, "structure_after_r2scan": {"lattice_angstrom": [[9.228, 5.328, 0.0], [-9.228, 5.328, 0.0], [0.0, 0.0, 44.17]], "sites_fractional": [["Si", 0.9971, 0.5023, 0.6203], ["Si", 0.1717, 0.8344, 0.6204], ["Si", 0.9979, 0.9979, 0.6195], ["Si", 0.1685, 0.3283, 0.6199], ["Si", 0.3305, 0.6604, 0.6228], ["Si", 0.3328, 0.1643, 0.619], ["Si", 0.498, 0.4954, 0.6209], ["Si", 0.6679, 0.8347, 0.6208], ["Si", 0.5019, 0.0008, 0.6209], ["Si", 0.6666, 0.3335, 0.6206], ["Si", 0.833, 0.6662, 0.6193], ["Si", 0.8344, 0.1689, 0.6204], ["C", 0.167, 0.6651, 0.607], ["C", 0.3362, 0.0005, 0.6056], ["C", 0.1665, 0.1632, 0.6053], ["C", 0.3333, 0.4977, 0.6067], ["C", 0.498, 0.8306, 0.6079], ["C", 0.4998, 0.3315, 0.606], ["C", 0.665, 0.6661, 0.6071], ["C", 0.8322, 0.0004, 0.6057], ["C", 0.6675, 0.1673, 0.6064], ["C", 0.8317, 0.4993, 0.6055], ["C", 0.0015, 0.8321, 0.6065], ["C", 0.0024, 0.3356, 0.6071], ["Si", 0.1669, 0.6662, 0.5639], ["Si", 0.334, 0.0002, 0.5632], ["Si", 0.1667, 0.1659, 0.563], ["Si", 0.3334, 0.4998, 0.5638], ["Si", 0.4992, 0.8325, 0.5642], ["Si", 0.5, 0.3329, 0.5633], ["Si", 0.6659, 0.6665, 0.5638], ["Si", 0.8328, 0.0001, 0.5633], ["Si", 0.6666, 0.1667, 0.5636], ["Si", 0.8329, 0.4996, 0.5631], ["Si", 0.0005, 0.8331, 0.5635], ["Si", 0.0005, 0.3339, 0.5638], ["C", 0.1667, 0.5, 0.5493], ["C", 0.3333, 0.8333, 0.5493], ["C", 0.1667, 1.0, 0.5493], ["C", 0.3333, 0.3333, 0.5493], ["C", 0.5, 0.6667, 0.5493], ["C", 0.5, 0.1667, 0.5493], ["C", 0.6667, 0.5, 0.5493], ["C", 0.8333, 0.8333, 0.5493], ["C", 0.6667, 1.0, 0.5493], ["C", 0.8333, 0.3333, 0.5493], ["C", 0.0, 0.6667, 0.5493], ["C", 0.0, 0.1667, 0.5493], ["Si", 0.1667, 0.5, 0.5064], ["Si", 0.3333, 0.8333, 0.5064], ["Si", 0.1667, 1.0, 0.5064], ["Si", 0.3333, 0.3333, 0.5064], ["Si", 0.5, 0.6667, 0.5064], ["Si", 0.5, 0.1667, 0.5064], ["Si", 0.6667, 0.5, 0.5064], ["Si", 0.8333, 0.8333, 0.5064], ["Si", 0.6667, 1.0, 0.5064], ["Si", 0.8333, 0.3333, 0.5064], ["Si", 0.0, 0.6667, 0.5064], ["Si", 0.0, 0.1667, 0.5064], ["C", 0.1667, 0.6667, 0.4921], ["C", 0.3333, 0.0, 0.4921], ["C", 0.1667, 0.1667, 0.4921], ["C", 0.3333, 0.5, 0.4921], ["C", 0.5, 0.8333, 0.4921], ["C", 0.5, 0.3333, 0.4921], ["C", 0.6667, 0.6667, 0.4921], ["C", 0.8333, 0.0, 0.4921], ["C", 0.6667, 0.1667, 0.4921], ["C", 0.8333, 0.5, 0.4921], ["C", 0.0, 0.8333, 0.4921], ["C", 0.0, 0.3333, 0.4921], ["Si", 0.1667, 0.6667, 0.4494], ["Si", 0.3333, 0.0, 0.4494], ["Si", 0.1667, 0.1667, 0.4494], ["Si", 0.3333, 0.5, 0.4494], ["Si", 0.5, 0.8333, 0.4494], ["Si", 0.5, 0.3333, 0.4494], ["Si", 0.6667, 0.6667, 0.4494], ["Si", 0.8333, 0.0, 0.4494], ["Si", 0.6667, 0.1667, 0.4494], ["Si", 0.8333, 0.5, 0.4494], ["Si", 0.0, 0.8333, 0.4494], ["Si", 0.0, 0.3333, 0.4494], ["C", 1.0, 0.5, 0.4353], ["C", 0.1667, 0.8333, 0.4353], ["C", 0.0, 0.0, 0.4353], ["C", 0.1667, 0.3333, 0.4353], ["C", 0.3333, 0.6667, 0.4353], ["C", 0.3333, 0.1667, 0.4353], ["C", 0.5, 0.5, 0.4353], ["C", 0.6667, 0.8333, 0.4353], ["C", 0.5, 1.0, 0.4353], ["C", 0.6667, 0.3333, 0.4353], ["C", 0.8333, 0.6667, 0.4353], ["C", 0.8333, 0.1667, 0.4353], ["Si", 1.0, 0.5, 0.3924], ["Si", 0.1667, 0.8333, 0.3924], ["Si", 0.0, 0.0, 0.3924], ["Si", 0.1667, 0.3333, 0.3924], ["Si", 0.3333, 0.6667, 0.3924], ["Si", 0.3333, 0.1667, 0.3924], ["Si", 0.5, 0.5, 0.3924], ["Si", 0.6667, 0.8333, 0.3924], ["Si", 0.5, 1.0, 0.3924], ["Si", 0.6667, 0.3333, 0.3924], ["Si", 0.8333, 0.6667, 0.3924], ["Si", 0.8333, 0.1667, 0.3924], ["C", 0.1667, 0.6667, 0.3781], ["C", 0.3333, 0.0, 0.3781], ["C", 0.1667, 0.1667, 0.3781], ["C", 0.3333, 0.5, 0.3781], ["C", 0.5, 0.8333, 0.3781], ["C", 0.5, 0.3333, 0.3781], ["C", 0.6667, 0.6667, 0.3781], ["C", 0.8333, 0.0, 0.3781], ["C", 0.6667, 0.1667, 0.3781], ["C", 0.8333, 0.5, 0.3781], ["C", 0.0, 0.8333, 0.3781], ["C", 0.0, 0.3333, 0.3781], ["H", 0.1667, 0.6667, 0.3539], ["H", 0.3333, 0.0, 0.3539], ["H", 0.1667, 0.1667, 0.3539], ["H", 0.3333, 0.5, 0.3539], ["H", 0.5, 0.8333, 0.3539], ["H", 0.5, 0.3333, 0.3539], ["H", 0.6667, 0.6667, 0.3539], ["H", 0.8333, 0.0, 0.3539], ["H", 0.6667, 0.1667, 0.3539], ["H", 0.8333, 0.5, 0.3539], ["H", 0.0, 0.8333, 0.3539], ["H", 0.0, 0.3333, 0.3539], ["Si", 0.9958, 0.4973, 0.9997], ["Si", 0.1708, 0.83, 0.0005], ["Si", 0.9981, 0.0053, 0.0004], ["Si", 0.1616, 0.3296, 0.9996], ["Si", 0.3326, 0.6641, 0.0004], ["Si", 0.3353, 0.1676, 0.9983], ["Si", 0.5036, 0.5007, 0.0012], ["Si", 0.6652, 0.8383, 0.999], ["Si", 0.4969, 0.9989, 0.0003], ["Si", 0.6669, 0.3373, 0.001], ["Si", 0.8342, 0.6722, 0.9997], ["Si", 0.833, 0.1678, 0.0001], ["C", 0.165, 0.6625, 0.0143], ["C", 0.3328, 0.0002, 0.014], ["C", 0.1681, 0.1676, 0.0138], ["C", 0.3325, 0.4972, 0.0132], ["C", 0.4974, 0.8331, 0.0143], ["C", 0.4997, 0.3329, 0.0148], ["C", 0.6671, 0.6715, 0.014], ["C", 0.8316, 0.0013, 0.0147], ["C", 0.665, 0.1674, 0.0135], ["C", 0.8333, 0.5037, 0.0145], ["C", 0.004, 0.8374, 0.0128], ["C", 0.9989, 0.3333, 0.0144], ["Si", 0.1661, 0.6656, 0.057], ["Si", 0.3332, 0.0003, 0.0568], ["Si", 0.1673, 0.1669, 0.0566], ["Si", 0.3328, 0.4991, 0.0567], ["Si", 0.4996, 0.8333, 0.0569], ["Si", 0.4996, 0.3328, 0.0571], ["Si", 0.6669, 0.6679, 0.0568], ["Si", 0.8329, 0.0002, 0.057], ["Si", 0.6662, 0.1666, 0.0568], ["Si", 0.8332, 0.5008, 0.057], ["Si", 0.0008, 0.8341, 0.0565], ["Si", 0.9998, 0.333, 0.0569], ["C", 0.1667, 0.5, 0.0711], ["C", 0.3333, 0.8333, 0.0711], ["C", 0.1667, 1.0, 0.0711], ["C", 0.3333, 0.3333, 0.0711], ["C", 0.5, 0.6667, 0.0711], ["C", 0.5, 0.1667, 0.0711], ["C", 0.6667, 0.5, 0.0711], ["C", 0.8333, 0.8333, 0.0711], ["C", 0.6667, 1.0, 0.0711], ["C", 0.8333, 0.3333, 0.0711], ["C", 0.0, 0.6667, 0.0711], ["C", 0.0, 0.1667, 0.0711], ["Si", 0.1667, 0.5, 0.114], ["Si", 0.3333, 0.8333, 0.114], ["Si", 0.1667, 1.0, 0.114], ["Si", 0.3333, 0.3333, 0.114], ["Si", 0.5, 0.6667, 0.114], ["Si", 0.5, 0.1667, 0.114], ["Si", 0.6667, 0.5, 0.114], ["Si", 0.8333, 0.8333, 0.114], ["Si", 0.6667, 1.0, 0.114], ["Si", 0.8333, 0.3333, 0.114], ["Si", 0.0, 0.6667, 0.114], ["Si", 0.0, 0.1667, 0.114], ["C", 0.1667, 0.6667, 0.1283], ["C", 0.3333, 0.0, 0.1283], ["C", 0.1667, 0.1667, 0.1283], ["C", 0.3333, 0.5, 0.1283], ["C", 0.5, 0.8333, 0.1283], ["C", 0.5, 0.3333, 0.1283], ["C", 0.6667, 0.6667, 0.1283], ["C", 0.8333, 0.0, 0.1283], ["C", 0.6667, 0.1667, 0.1283], ["C", 0.8333, 0.5, 0.1283], ["C", 0.0, 0.8333, 0.1283], ["C", 0.0, 0.3333, 0.1283], ["Si", 0.1667, 0.6667, 0.171], ["Si", 0.3333, 0.0, 0.171], ["Si", 0.1667, 0.1667, 0.171], ["Si", 0.3333, 0.5, 0.171], ["Si", 0.5, 0.8333, 0.171], ["Si", 0.5, 0.3333, 0.171], ["Si", 0.6667, 0.6667, 0.171], ["Si", 0.8333, 0.0, 0.171], ["Si", 0.6667, 0.1667, 0.171], ["Si", 0.8333, 0.5, 0.171], ["Si", 0.0, 0.8333, 0.171], ["Si", 0.0, 0.3333, 0.171], ["C", 1.0, 0.5, 0.1851], ["C", 0.1667, 0.8333, 0.1851], ["C", 0.0, 0.0, 0.1851], ["C", 0.1667, 0.3333, 0.1851], ["C", 0.3333, 0.6667, 0.1851], ["C", 0.3333, 0.1667, 0.1851], ["C", 0.5, 0.5, 0.1851], ["C", 0.6667, 0.8333, 0.1851], ["C", 0.5, 1.0, 0.1851], ["C", 0.6667, 0.3333, 0.1851], ["C", 0.8333, 0.6667, 0.1851], ["C", 0.8333, 0.1667, 0.1851], ["Si", 1.0, 0.5, 0.228], ["Si", 0.1667, 0.8333, 0.228], ["Si", 0.0, 0.0, 0.228], ["Si", 0.1667, 0.3333, 0.228], ["Si", 0.3333, 0.6667, 0.228], ["Si", 0.3333, 0.1667, 0.228], ["Si", 0.5, 0.5, 0.228], ["Si", 0.6667, 0.8333, 0.228], ["Si", 0.5, 1.0, 0.228], ["Si", 0.6667, 0.3333, 0.228], ["Si", 0.8333, 0.6667, 0.228], ["Si", 0.8333, 0.1667, 0.228], ["C", 0.1667, 0.6667, 0.2423], ["C", 0.3333, 0.0, 0.2423], ["C", 0.1667, 0.1667, 0.2423], ["C", 0.3333, 0.5, 0.2423], ["C", 0.5, 0.8333, 0.2423], ["C", 0.5, 0.3333, 0.2423], ["C", 0.6667, 0.6667, 0.2423], ["C", 0.8333, 0.0, 0.2423], ["C", 0.6667, 0.1667, 0.2423], ["C", 0.8333, 0.5, 0.2423], ["C", 0.0, 0.8333, 0.2423], ["C", 0.0, 0.3333, 0.2423], ["H", 0.1667, 0.6667, 0.2665], ["H", 0.3333, 0.0, 0.2665], ["H", 0.1667, 0.1667, 0.2665], ["H", 0.3333, 0.5, 0.2665], ["H", 0.5, 0.8333, 0.2665], ["H", 0.5, 0.3333, 0.2665], ["H", 0.6667, 0.6667, 0.2665], ["H", 0.8333, 0.0, 0.2665], ["H", 0.6667, 0.1667, 0.2665], ["H", 0.8333, 0.5, 0.2665], ["H", 0.0, 0.8333, 0.2665], ["H", 0.0, 0.3333, 0.2665], ["O", 0.6472, 0.4837, 0.7078], ["N", 0.8339, 0.6836, 0.9605], ["Ti", 0.4543, 0.1264, 0.9309], ["O", 0.4598, 0.7659, 0.8022], ["La", 0.825, 0.106, 0.7553], ["O", 0.1886, 0.084, 0.8137], ["N", 0.181, 0.9901, 0.7049], ["O", 0.9166, 0.3588, 0.7762], ["O", 0.3384, 0.8486, 0.7094], ["O", 0.3181, 0.9549, 0.9108], ["O", 0.5943, 0.5477, 0.909], ["O", 0.916, 0.9694, 0.774], ["O", 0.9956, 0.699, 0.8207], ["O", 0.3354, 0.4457, 0.8159], ["O", 0.5027, 0.1692, 0.7026], ["Ti", 0.5057, 0.3434, 0.6847], ["La", 0.0835, 0.4067, 0.6902], ["O", 0.1467, 0.3136, 0.9621], ["O", 0.2142, 0.678, 0.905], ["Ti", 0.8237, 0.5235, 0.6819], ["N", 0.6675, 0.3389, 0.6604], ["Ti", 0.9881, 0.1712, 0.9323], ["Ti", 0.8412, 0.0227, 0.6792], ["O", 0.49, 0.9941, 0.962], ["N", 0.656, 0.0848, 0.7913], ["Ti", 0.3153, 0.7826, 0.9361], ["O", 0.1285, 0.5324, 0.8229], ["O", 0.3255, 0.6429, 0.6599], ["O", 0.3114, 0.2973, 0.7092], ["La", 0.1366, 0.0537, 0.755], ["Ti", 0.3385, 0.3833, 0.7465], ["Ti", 0.1442, 0.7589, 0.7244], ["Ti", 0.4985, 0.6248, 0.821], ["La", 0.6672, 0.7737, 0.8886], ["La", 0.6759, 0.3112, 0.7979], ["N", 0.8318, 0.3416, 0.7128], ["N", 0.5432, 0.0067, 0.8545], ["O", 0.8169, 0.4924, 0.9118], ["O", 0.978, 0.4811, 0.9631], ["O", 0.1166, 0.1357, 0.9087], ["O", 0.9442, 0.6429, 0.7129], ["O", 0.6914, 0.0218, 0.7076], ["Ti", 0.5998, 0.9431, 0.82], ["O", 0.6313, 0.6549, 0.7872], ["O", 0.1577, 0.3151, 0.7647], ["La", 0.5017, 0.7594, 0.698], ["O", 0.1856, 0.8175, 0.9632], ["N", 0.6557, 0.1756, 0.9164], ["O", 0.7969, 0.3694, 0.8461], ["Ti", 0.3385, 0.2706, 0.8087], ["O", 0.9945, 0.8289, 0.8807], ["La", 0.0456, 0.8824, 0.933], ["Ti", 0.407, 0.8444, 0.874], ["O", 0.0028, 0.1347, 0.7083], ["O", 0.3298, 0.1612, 0.6573], ["O", 0.673, 0.3527, 0.9632], ["Ti", 0.8478, 0.3431, 0.9347], ["N", 0.4143, 0.2932, 0.7701], ["O", 0.1991, 0.8495, 0.6566], ["O", 0.7808, 0.527, 0.7627], ["O", 0.4561, 0.708, 0.8585], ["O", 0.2468, 0.8286, 0.8521], ["Ti", 0.1489, 0.1219, 0.6826], ["O", 0.6803, 0.8498, 0.6585], ["N", 0.1247, 0.5871, 0.7392], ["O", 0.4648, 0.571, 0.7362], ["O", 0.5192, 0.4964, 0.9642], ["O", 0.4181, 0.2315, 0.8994], ["O", 0.6612, 0.8624, 0.9627], ["Ti", 0.9152, 0.4848, 0.7439], ["O", 0.9798, 0.5051, 0.6579], ["O", 0.4935, 0.4745, 0.6579], ["N", 0.3482, 0.1688, 0.9592], ["La", 0.0193, 0.6089, 0.8675], ["N", 0.9734, 0.3138, 0.9095], ["Ti", 0.6692, 0.0206, 0.9379], ["La", 0.3344, 0.3638, 0.9287], ["O", 0.8095, 0.0131, 0.9105], ["O", 0.6385, 0.6132, 0.8451], ["La", 0.2254, 0.0347, 0.8669], ["La", 0.865, 0.8068, 0.8137], ["Ti", 0.6994, 0.5249, 0.9424], ["O", 0.7311, 0.7763, 0.7264], ["O", 0.9964, 0.2313, 0.8242], ["La", 0.6255, 0.3946, 0.8739], ["O", 0.4719, 0.2658, 0.8323], ["N", 0.8331, 0.173, 0.6599], ["O", 0.8302, 0.6562, 0.6565], ["O", 0.7498, 0.9249, 0.8391], ["La", 0.8252, 0.1742, 0.8664], ["Ti", 0.683, 0.1886, 0.6881], ["Ti", 0.3342, 0.9883, 0.6839], ["O", 0.507, 0.0123, 0.6582], ["La", 0.2179, 0.753, 0.7999], ["O", 0.9895, 0.0177, 0.9634], ["Ti", 0.6627, 0.6174, 0.7461], ["Ti", 0.0803, 0.3759, 0.8003], ["N", 0.9906, 0.0037, 0.6581], ["O", 0.4988, 0.8472, 0.9128], ["N", 0.8296, 0.1716, 0.9608], ["O", 0.17, 0.3092, 0.6568], ["O", 0.331, 0.6615, 0.9631], ["O", 0.1452, 0.8439, 0.7602]]}, "definitions": "The barrier for holes is the channel's valence edge less the insulator's, and that for electrons is the insulator's conduction edge less the channel's. By our own rule, the glass's valence edge passes over one filled level for every 20 anions, which in oxides usually puts it 0.2 to 0.7 eV under the highest, and with nitrogen can put it further. Its conduction edge passes over up to as many empty levels that are spread over fewer than ten atoms.", "run_times": ["r²SCAN and HSE06 on the channel's crystal (8 atoms): 8 s on 16 vCPUs (Intel Xeon).", "melt, quench and vibrations of the glass with PET-MAD, 6 runs (100 atoms): 874 to 1,607 s each on 4 vCPUs (Intel Xeon).", "r²SCAN relaxation of the glass in the DFT code, 6 runs (100 atoms): 153 to 764 s each on 16 vCPUs (AMD EPYC, Intel Xeon).", "levels of the glass in the DFT code, once with HSE06 and twice with dielectric-dependent PBE0, 6 runs (100 atoms): 286 to 585 s each on 16 vCPUs (AMD EPYC, Intel Xeon).", "melt and quench of the insulator on the channel with PET-MAD, 10 runs (271 atoms): 593 to 1,262 s each on 16 vCPUs (AMD EPYC, Intel Xeon).", "r²SCAN relaxation of the stack in the DFT code, 10 runs (367 atoms): 201 to 1,029 s each on 16 vCPUs (AMD EPYC, Intel Xeon)."]}